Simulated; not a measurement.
{"formula": "Li2Se", "space_group": "Fm-3m", "property": "the cohesive energy", "method": {"name": "diffusion Monte Carlo on cohesion, starting from the crystal as relaxed in r²SCAN", "program": "QMCPACK 4.4.0; Quantum ESPRESSO 7.5", "as_run": ["QMCPACK calculated the energy by diffusion Monte Carlo, with the nodes of LDA's orbitals, for the structure that r²SCAN relaxed, and moved no atom."], "by_quantity": ["cohesive energy: diffusion Monte Carlo"], "in_general": "Fixed-node diffusion Monte Carlo on LDA's orbitals with ccECP pseudopotentials, extrapolated from two supercells and two time steps, without vibrations or spin–orbit coupling. In our tests this set-up missed twelve simple crystals' measurements without zero-point energy (Goldzak et al., 2022) by 0.05 eV per atom on average and 0.12 at most. r²SCAN's average was 0.06. This set-up missed some compounds of Ti or later groups' metals by up to 0.8. Quantum ESPRESSO gives the crystal's orbitals and size corrections, and QMCPACK its energy. The free atoms are QMCPACK's on PySCF's orbitals, or PySCF's alone for H, Li, Be, Na and Mg. Our own scripts extrapolate the energies.", "caveats": ["Spin–orbit coupling, which is left out, lowers the free atoms by about 0.04 eV per atom, by measured or calculated levels, so the cohesive energy of Li₂Se is too high by up to about that much, here and in a functional alike.", "The error is that of the walks' statistics and of the extrapolation from two supercells to an endless crystal, with an allowance for the fixed nodes and the pseudopotentials. That allowance, 0.06 eV per atom, mostly cancels between two forms of one formula. But a run scatters by about 0.02, or about its statistical error where that is larger, and such scatter doesn't cancel."]}, "notes": ["QMCPACK calculated the energy by diffusion Monte Carlo, with the nodes of LDA's orbitals, for the structure that r²SCAN relaxed, and moved no atom.", "The error is that of the walks' statistics and of the extrapolation from two supercells to an endless crystal, with an allowance for the fixed nodes and the pseudopotentials. That allowance, 0.06 eV per atom, mostly cancels between two forms of one formula. But a run scatters by about 0.02, or about its statistical error where that is larger, and such scatter doesn't cancel. The statistical error is a chosen aim, which longer walks would lower."], "values": {"cohesive_energy_by_diffusion_Monte_Carlo_in_eV_per_atom": 3.38, "correction_by_diffusion_Monte_Carlo_to_the_cohesive_energy_in_eV_per_atom": 0.06}, "structure": {"cell": {"a": 5.985}, "sites": [["Li", "8c", 0.25, 0.25, 0.25], ["Se", "4a", 0, 0, 0]], "relaxed_in": "r²SCAN", "starting_structure": "a measured one from the Crystallography Open Database"}, "notes_on_the_results": {"notes": ["Cohesive energy by diffusion Monte Carlo: 3.38 ± 0.07 eV per atom, from free atoms with the same pseudopotentials, without zero-point motion.", "r²SCAN itself gives 3.32 eV per atom, so the correction by diffusion Monte Carlo is 0.06 ± 0.07.", "The walks were in supercells of 24 and 90 atoms at a time step of 0.025 Ha⁻¹, and in the smaller at 0.05 too. Their cohesive energies were first corrected in LDA, by +0.005 and −0.004 eV per atom for their k-points, and by −0.192 and −0.051 for their size, after Kwee, Zhang and Krakauer (2008). The extrapolation to an endless crystal then changes the larger's by +0.004, and that to no time step by −0.007. The walks' statistics alone give an error of 0.008. Spin–orbit coupling, which is left out, lowers the free atoms by about 0.04 eV per atom, by measured or calculated levels, so the cohesive energy of Li₂Se is too high by up to about that much, here and in a functional alike."], "on_the_method": {"uncertainty_of_the_calculation": {"cohesive energy": "0.07 eV per atom"}}}, "run_times": {"this_calculation": ["Quantum ESPRESSO, LDA ground states without and with the KZK finite-size correction (3 atoms, 288 k-points, 120 Ry cutoff): 13 s on 16 vCPUs (Intel Xeon)."]}}